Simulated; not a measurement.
{"formula": "CuNiS2", "space_group": "Cmc2_1", "property": "magnetic moments under pressure", "method": {"name": "r²SCAN, from cells of slightly less and more volume with the shape and atoms relaxed, at 0 K", "program": "dft", "known_error": "In our tests of r²SCAN on three strongly magnetic metals, the net moment's fall with pressure was within 12% of the measured one in two of them, but three times too small in YFe₂, and in 29 crystals whose d ln m/d ln V was 1 or more, another meta-GGA found no magnetic order in half, and typically differed by a factor of two in the rest."}, "caution": "The crystal's structure or ground state is in some doubt; see the notes after the results.", "structure": {"cell": {"a": 3.335, "b": 13.653, "c": 5.743}, "sites": [["Cu", "4a", 0, 0.0724, 0], ["Ni", "4a", 0, 0.3342, 0.0535], ["S", "4a", 0, 0.0813, 0.3833], ["S", "4a", 0, 0.2055, 0.7923]], "relaxed_in": "r²SCAN", "starting_structure": "a calculated one from the Alexandria database"}, "values": {"log_moment_slope_with_log_volume": 5.04, "hydrostatic_bulk_modulus_GPa": 87.8}, "ground_state": {"method": "r²SCAN", "program": "dft", "energy_above_hull_meV_per_atom": 20, "magnetic_order": "antiferromagnetic"}, "notes_on_the_results": {"notes": ["With 2% less and more volume (steps of 0.02 in ln V), and the shape and atoms relaxed, in the same magnetic order, the pressure changes by +1.83 and −1.68 GPa, which is a bulk modulus of 87.8 GPa. Each 1% of volume changes a by 0.39%, b by 0.23% and c by 0.38%.", "The integral of the spin density's size, which is 0.16 μB per atom, changes by −10.29% when squeezed and by +9.86% when stretched, so d ln m/d ln V is 5.04.", "The remaining notes are on the crystal's structure and ground state.", "DFT often gives a metal weak moments that the real one lacks, so this one's may not be real.", "The ground state's bands, in r²SCAN, touch or overlap only slightly, and that functional can close a real gap."]}, "run_times": {"this_property": ["r²SCAN relaxation in a fixed cell, 9 runs (16 atoms, 336 k-points, spin-polarised): from 46 s (1 step) to 99 s (4 steps) on 16 vCPUs (AMD EPYC), summing to 11 min."]}}